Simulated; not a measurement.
{"formula": "K2USb2S6", "space_group": "C2/m", "property": "effective masses", "method": {"name": "r²SCAN+rVV10 without spin–orbit coupling or phonons, as the bare bands' conductivity masses, averaged over each edge's carriers at 300 K", "program": "The DFT code and BoltzTraP2 26.3.1"}, "notes": ["A carrier's mass is the harmonic mean over directions.", "The distance to the next band is the least at one k-point, among the states within 0.1 eV of the edge.", "The moments are held in their order, which a real crystal may have lost at 300 K. Another order, even of nearly the same energy, can halve or double a heavy mass.", "Values are capped at 50 mₑ. A heavier mass is only rough, and the interpolation's noise can make it far too light.", "In reality an actinide's 5f bands are much changed by spin–orbit coupling and by correlation, which are left out, so the figures for any edge that is made of them are only a rough guide.", "The remaining notes are on the crystal's structure and ground state.", "A partly filled 5f shell has several states in r²SCAN, and a calculation can end in one that is up to 0.1 eV per atom above the lowest, with another gap and another ranking of the magnetic orders.", "The ground state's moments on uranium are the spins alone, without the orbital moments that spin–orbit coupling brings. The real moments on uranium, and their order, may be quite different, or they may vanish.", "r²SCAN puts the filled 5f levels of uranium too high and the empty ones too low, so the real gap may be much wider than r²SCAN's.", "With spin–orbit coupling a gap in r²SCAN+rVV10 is usually too narrow, so it needn't be nearer the real one than the gap without.", "r²SCAN+rVV10 can choose the wrong magnetic order, or give one to a crystal that really has none."], "caution": "Some of these results are doubtful; see the notes after them.", "values": {"electron_mass_mₑ": 15, "electron_masses_by_direction_mₑ": {"along a": 8.9, "along b": 12, "normal to the ab plane": "over 50"}, "electron_density_of_states_mass_mₑ": 9.8, "effective_density_of_conduction_states_at_300_K_per_cm3": 7.7e+20, "distance_to_the_next_conduction_band_of_its_spin_eV": 0.0, "hole_mass_mₑ": 13, "hole_masses_by_direction_mₑ": {"at 2° from a": 5.1, "at 2° from the normal to the ab plane": 35, "along b": "over 50"}, "hole_density_of_states_mass_mₑ": 8.0, "effective_density_of_valence_states_at_300_K_per_cm3": 5.7e+20, "distance_to_the_next_valence_band_of_its_spin_eV": 0.0}, "structure": {"cell": {"a": 6.945, "b": 12.086, "c": 7.749, "beta": 107.96}, "sites": [["K", "4g", 0, 0.1691, 0], ["U", "2c", 0, 0, 0.5], ["Sb", "4h", 0, 0.3305, 0.5], ["S", "4i", 0.2527, 0, 0.2993], ["S", "8j", 0.2304, 0.1675, 0.6992]], "relaxed_in": "r²SCAN+rVV10", "starting_structure": "a calculated one from the Alexandria database"}, "ground_state": {"method": "r²SCAN+rVV10", "program": "dft", "energy_above_hull_meV_per_atom": 41, "magnetic_order": "antiferromagnetic"}, "notes_on_the_results": {"notes": ["Electrons: 8.90 mₑ along a, 12.5 along b and 140 normal to the ab plane, with a harmonic mean of 15.0. Their density-of-states mass, with all bands and valleys, is 9.79 mₑ. At the edge's own wavevector, the next band of its spin lies 0.06 eV higher. Among the states within 0.1 eV of the edge, that vertical distance falls to zero.", "Holes: 5.07 mₑ at 2° from a, 34.6 at 2° from the normal to the ab plane and 120 along b, with a harmonic mean of 12.8. Their density-of-states mass, with all bands and valleys, is 8.01 mₑ. At the edge's own wavevector, the next band of its spin lies 0.12 eV lower. Among the states within 0.1 eV of the edge, that vertical distance falls to zero.", "The gap of these bands, 0.96 eV, is well under HSE06's, 2.25, so their edges may be other states than the real ones, or have other shapes.", "The magnetic cell is twice as large as the crystal's primitive cell. That folds the bands, so the next band can be the same one, brought from another wavevector."], "on_the_method": {"known_error": "We have no test on magnets or on bands as narrow as its electrons' and holes', whose masses depend strongly on the functional, and whose real carriers often hop as small polarons."}}, "run_times": {"this_property": ["r²SCAN+rVV10 single point with band energies, 4 runs (22 atoms, 80 k-points, spin-polarised): from 57 s (bands at 32 k-points) to 4.7 min (bands at 320 k-points) on 16 vCPUs, summing to 9.6 min.", "BoltzTraP2, band interpolation and Boltzmann transport (22 atoms, 10 bands, 121 irreducible k-points): 3 s on 4 vCPUs (AMD EPYC).", "Together these used 2.6 vCPU-hours."]}}